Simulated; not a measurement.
{"formula": "LiCl·H2O", "space_group": "Cmcm", "property": "point defect", "of": {"defect": "interstitial H"}, "method": {"name": "r²SCAN supercell at one k-point, searched from several starting structures in PBEsol, corrected for its size, and set against HSE06's band edges", "program": "VASP 6.6.1, with our DFT code for the band edges and the permittivity, and pydefect 0.10.1 for the correction", "known_error": "Hydrogen's levels were 0.07 eV from measured ones on average in eight semiconductors, though in wide gaps it came out deep where a shallow state is also seen; formation energies were 0.5 eV off for Schottky and Frenkel pairs, nearly all in halides, and a like calculation of neutral oxygen vacancies was 0.8 eV off."}, "notes": ["Charges from +1 to −1 were calculated, in a supercell of 80 atoms whose images lie 10.7 Å apart. There, at one mean-value k-point, away from Γ, VASP relaxed eleven defect structures with PBEsol, and then, with r²SCAN, the best at each charge that the defect held. A relaxation stops, often at its first step in the second functional, once it is predicted to gain under 4 meV more in the first or 8 meV in the second, and that gain is counted. One that runs out of steps may have up to 50 meV left. The size correction (after Kumagai and Oba) uses a static permittivity of 8.6 to 9.5 by axis.", "Only its likeliest places were calculated, so a lower one may have been missed. Only the nearest neighbours are listed, so longer bonds may be left out. HSE06 often makes so wide a gap too narrow, by a few tenths of an eV or, in the widest, by over 2 eV, so levels may lie further from one edge or both than is given, and one just inside the true gap may be missed. The edges' error also passes into the formation energies of charged states, and of those with a shallow or localised carrier.", "The remaining notes are on the crystal's structure and ground state.", "The gap in r²SCAN is typically 20 to 30% too narrow, by our tests."], "structure": {"cell": {"a": 7.592, "b": 7.681, "c": 7.591}, "sites": [["Li", "4a", 0, 0, 0], ["Li", "4c", 0, 0.3197, 0.25], ["O", "8f", 0, 0.2652, 0.507], ["H", "16h", 0.1004, 0.3147, 0.5705], ["Cl", "8g", 0.2389, 0.0248, 0.25]], "relaxed_in": "r²SCAN", "starting_structure": "a measured one from the Crystallography Open Database"}, "values": {"host_band_gap_eV": 6.94, "stable_charges": [1, -1], "transition_levels": [{"charges": "+1/-1", "above_valence_band_eV": 3.71, "below_conduction_band_eV": 3.23}], "formation_energy_with_fermi_level_at_valence_band_top_eV": {"+1": -1.41, "-1": 6.01}, "formation_energy_with_fermi_level_in_mid_gap_eV": 2.06, "growth_for_these_energies": {"favours_the_defect": "most", "chemical_potentials_from_elements_at_0_K_eV": {"H": -0.71}, "in_equilibrium_with": ["H₂ gas at 1000 K and 1 bar"]}, "opposite_growth": {"chemical_potentials_from_elements_at_0_K_eV": {"H": -1.07}, "in_equilibrium_with": ["O₂ gas at 1000 K and 1 bar", "solid LiCl from the Materials Project"], "adds_to_formation_energy_eV": 0.36}}, "ground_state": {"method": "r²SCAN", "program": "our DFT code", "energy_above_hull_meV_per_atom": 0, "magnetic_order": "none"}, "notes_on_the_results": {"notes": ["Aligned by the mean electrostatic potential, HSE06's valence-band top lies 0.59 eV below r²SCAN's, and its conduction-band bottom 0.20 eV above r²SCAN's, whose gap is 6.15 eV with the supercell's settings. Unless it is said below, a deep level stays put while those edges move, so its depth changes by that edge's shift.", "The level (+1/−1) takes more than one electron at once (negative U), and there the charge 0 lies 1.08 eV higher.", "At a charge of +1, it has 1 O at 1.03 Å. At a charge of −1, it has 1 H at 0.75 Å, and one O atom has moved 1.1 Å away from it.", "With the Fermi level at the valence-band top, the formation energy is 3.39 eV at a charge of 0. By these runs that charge is never stable.", "Cl₂, H₂ and O₂ are taken as no richer than at 1000 K and 1 bar, and all else is at 0 K. Steam and hydrogen's other gaseous compounds are counted only as solids at 0 K, so in a crystal that hydrogen reduces easily the true formation energy is higher. With the Fermi level less than 1.41 eV above the valence-band top, or less than 0.93 eV below the conduction-band bottom, its energy is below zero, so it would form until it had pushed the Fermi level back."]}, "run_times": {"this_property": ["Our DFT code, r²SCAN single point (20 atoms, 36 k-points): 7 s on 4 vCPUs (AMD EPYC).", "Our DFT code, HSE06 single point with band energies (20 atoms, 32 k-points, bands at 1 k-point): 22 s on 16 vCPUs (AMD EPYC).", "Our DFT code, r²SCAN single point with band energies (20 atoms, 108 k-points, bands at 4 k-points): 10 s on 4 vCPUs (AMD EPYC).", "Our DFT code, r²SCAN DFPT Γ-point phonons, permittivity and Born charges with their ground state (20 atoms, 36 k-points, further k-points of its own for the field's response): 22 s on 16 vCPUs (AMD EPYC).", "pydefect, finite-size charge corrections, 12 runs: 2 to 3 s each on 4 vCPUs, summing to 27 s.", "Its runs, timed or not, include those on the perfect crystal, and any on an element, but not those behind its hull of competing phases."]}}